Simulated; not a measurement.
{"formula": "C9H10NO9Sm", "space_group": "P-1", "property": "one free layer's structure and bands, and the energy to peel it off the crystal", "method": {"name": "r²SCAN+rVV10, with HSE06 for the gap that is marked so", "program": "our DFT code", "known_error": "In our tests its exfoliation energies lay within the wide scatter of measurements for three crystals and 35% under the one measurement for a fourth, the gaps of 11 monolayers were on average a fifth narrower than tunnelling spectra give on a substrate (which itself narrows them), and the ionisation energies of three dichalcogenides were within 0.15 eV of the usual values on a substrate, so that with the narrow gaps their affinities came out 0.4 to 0.6 eV too large, while wide-gap BN's ionisation energy was 1.5 eV too small. Those tests were all without HSE06."}, "notes": ["The layers touch through hydrogen atoms and may be held by hydrogen bonds, which hold none of the crystals in our tests.", "Here k is in the reciprocal vectors of the layer's cell.", "The band edges leave out the 4f levels of Sm, which may really lie in the gap and set the ionisation energy or the affinity.", "The layer's values leave out spin–orbit coupling.", "The shortest contact between the crystal's layers is H–O.", "The layer was relaxed with about 14 Å of vacuum between its images, keeping its symmetry, and wasn't tested for distortions or unstable vibrations. Its cell is converged to about 0.3% by its stress, with any steps made between relaxations in fixed cells.", "The space group and the ground state are the bulk crystal's, as are the sizes of the errors in the later notes, though their warnings about the method hold for the layer too.", "The remaining notes are on the crystal's structure and ground state.", "Sm is calculated as trivalent, with its 4f electrons held in the core, so their moment and levels are left out. Its PAW file is pslibrary's, regenerated with an added f projector that was set by agreement with VASP.", "Sm's empty 4f level may really lie below the conduction band, and narrow the gap.", "The gap in r²SCAN+rVV10 is usually too narrow, unless a real 4f level lies inside it."], "caution": "Some of these results are doubtful; see the notes after them.", "values": {"exfoliation_energy_meV_per_Å2": 42.3, "exfoliation_energy_meV_per_atom": 43, "layer_band_gap_eV": 3.15, "layer_gap_is_direct": null, "layer_least_direct_gap_eV": 3.17, "layer_least_direct_gap_at": "k = (0.5, 0)", "layer_band_gap_hse06_eV": 3.94, "layer_ionisation_energy_eV": 5.02, "layer_electron_affinity_eV": 1.86, "layer_magnetic_order_without_4f_moments": "none", "layer_thickness_between_outermost_nuclei_Å": 14.79, "layer_strain_when_freed_percent": {"least": 0.7, "greatest": 1.6}, "layer_spacing_in_the_crystal_Å": 9.79, "shortest_contact_between_layers_Å": 1.75}, "structure": {"free_layer": {"layer_group_in_its_standard_setting": "p-1", "cell": {"a": 7.405, "b": 8.548, "gamma": 94.53}, "columns": ["element", "x", "y", "height_Å"], "atoms": [["N", 0.7692, 0.7504, -5.599], ["N", 0.2308, 0.2496, 5.599], ["H", 0.8066, 0.5113, -7.396], ["H", 0.5879, 0.4887, -6.686], ["H", 0.7151, 0.7842, -6.47], ["H", 0.7548, 0.3642, -6.177], ["H", 0.8755, 0.4304, -3.976], ["H", 0.75, 0.1223, -3.82], ["H", 0.5781, 0.1845, -3.138], ["H", 0.9196, 0.9125, -2.716], ["H", 0.1477, 0.241, -1.831], ["H", 0.1191, 0.0862, -1.056], ["H", 0.8809, 0.9138, 1.056], ["H", 0.8523, 0.759, 1.831], ["H", 0.0804, 0.0875, 2.716], ["H", 0.4219, 0.8155, 3.138], ["H", 0.25, 0.8777, 3.82], ["H", 0.1245, 0.5696, 3.976], ["H", 0.2452, 0.6358, 6.177], ["H", 0.2849, 0.2158, 6.47], ["H", 0.4121, 0.5113, 6.686], ["H", 0.1933, 0.4887, 7.396], ["Sm", 0.7859, 0.2775, -0.825], ["Sm", 0.2141, 0.7225, 0.825], ["C", 0.732, 0.4836, -6.471], ["C", 0.7908, 0.5952, -5.382], ["C", 0.8111, 0.8711, -4.7], ["C", 0.8609, 0.5524, -4.19], ["C", 0.8836, 0.8236, -3.459], ["C", 0.9064, 0.6687, -3.219], ["C", 0.9778, 0.6207, -1.88], ["C", 0.4947, 0.5297, -0.735], ["C", 0.4224, 0.0431, -0.317], ["C", 0.5776, 0.9569, 0.317], ["C", 0.5053, 0.4703, 0.735], ["C", 0.0221, 0.3793, 1.88], ["C", 0.0936, 0.3313, 3.219], ["C", 0.1164, 0.1764, 3.459], ["C", 0.1391, 0.4476, 4.19], ["C", 0.1889, 0.1289, 4.7], ["C", 0.2092, 0.4048, 5.382], ["C", 0.2679, 0.5164, 6.471], ["O", 0.782, 0.0077, -5.039], ["O", 0.7085, 0.1926, -3.097], ["O", 0.9914, 0.4762, -1.677], ["O", 0.0566, 0.1565, -1.654], ["O", 0.6057, 0.4799, -1.547], ["O", 0.0184, 0.7274, -1.053], ["O", 0.3763, 0.6221, -0.991], ["O", 0.4649, 0.1632, -0.988], ["O", 0.2636, 0.9836, -0.102], ["O", 0.7364, 0.0164, 0.102], ["O", 0.5351, 0.8368, 0.988], ["O", 0.6237, 0.3779, 0.991], ["O", 0.9816, 0.2726, 1.053], ["O", 0.3943, 0.5201, 1.547], ["O", 0.9434, 0.8435, 1.654], ["O", 0.0086, 0.5238, 1.677], ["O", 0.2915, 0.8074, 3.097], ["O", 0.218, 0.9923, 5.039]], "relaxed_in": "r²SCAN+rVV10"}, "bulk_crystal": {"cell": {"a": 7.288, "b": 8.484, "c": 10.357, "alpha": 106.14, "beta": 98.69, "gamma": 94.44}, "sites": [["N", "2i", 0.1715, 0.0467, 0.4143], ["H", "2i", 0.0284, 0.6382, 0.6281], ["H", "2i", 0.0284, 0.7441, 0.261], ["H", "2i", 0.0993, 0.0449, 0.3206], ["H", "2i", 0.163, 0.4989, 0.6038], ["H", "2i", 0.1646, 0.6405, 0.3608], ["H", "2i", 0.268, 0.7374, 0.2537], ["H", "2i", 0.3423, 0.3205, 0.7201], ["H", "2i", 0.3369, 0.7932, 0.5855], ["H", "2i", 0.4071, 0.4516, 0.1043], ["H", "2i", 0.3924, 0.3508, 0.2056], ["Sm", "2i", 0.2668, 0.7429, 0.9057], ["C", "2i", 0.0306, -0.002, 0.0742], ["C", "2i", 0.086, 0.4622, 0.0259], ["C", "2i", 0.1656, 0.7471, 0.3216], ["C", "2i", 0.2127, 0.2001, 0.5101], ["C", "2i", 0.2156, 0.9025, 0.4368], ["C", "2i", 0.306, 0.203, 0.6414], ["C", "2i", 0.3046, 0.9065, 0.5644], ["C", "2i", 0.3481, 0.0584, 0.6676], ["C", "2i", 0.4378, 0.0618, 0.8095], ["O", "2i", 0.0581, 0.9261, 0.8376], ["O", "2i", 0.0615, 0.3623, 0.0916], ["O", "2i", 0.1395, 0.6005, 0.6714], ["O", "2i", 0.165, 0.3257, 0.477], ["O", "2i", 0.164, 0.9199, 0.0968], ["O", "2i", 0.2398, 0.51, -0.0022], ["O", "2i", 0.452, 0.9244, 0.8327], ["O", "2i", 0.5165, 0.587, 0.8259], ["O", "2i", 0.4928, 0.2001, 0.8955]], "relaxed_in": "r²SCAN+rVV10", "starting_structure": "a measured one from the Crystallography Open Database"}}, "ground_state": {"method": "r²SCAN+rVV10", "program": "our DFT code", "energy_above_hull_meV_per_atom": 120, "magnetic_order_without_4f_moments": "none"}, "notes_on_the_results": {"notes": ["The layer changes its shape when it's freed, with atoms moving by up to 1.1 Å.", "The layer's gap comes out indirect, with its valence top at k = (0.5, −0.5) and its conduction bottom at Γ, but by under 0.1 eV, too little for the method to settle.", "In HSE06, by our DFT code, at the same positions and without spin–orbit coupling, the layer's gap is 3.94 eV, direct or nearly so. The crystal's gap in HSE06 is 3.74 eV."]}, "run_times": {"this_property": ["Our DFT code, r²SCAN+rVV10 single point, 5 runs (60 atoms): from 15 s (36 k-points) to 20 s (12 k-points, cell with vacuum) on 16 vCPUs (AMD EPYC), summing to 85 s.", "Our DFT code, r²SCAN+rVV10 relaxation in a fixed cell, 6 runs (60 atoms, 12 k-points, cell with vacuum): from 49 s (9 steps) to 2.3 min (23 steps) on 16 vCPUs (AMD EPYC), summing to 7.7 min.", "Our DFT code, r²SCAN+rVV10 single point with band energies, 2 runs (60 atoms, 9 k-points, cell with vacuum): 50 s (bands at 42 k-points) and 53 s (bands at 35 k-points) on 16 vCPUs (AMD EPYC).", "Our DFT code, HSE06 single point with band energies, 2 runs (60 atoms, bands at 2 k-points): 4.0 min (18 k-points) and 12 min (4 k-points, cell with vacuum) on 32 vCPUs (AMD EPYC).", "Together these used 12 vCPU-hours."]}}